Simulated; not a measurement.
{"material": "amorphous SiO₂/largely crystalline HfO₂ with an oxide layer of 75% Mo and 25% Te", "family": "dipole layers between amorphous silica and largely crystalline hafnia", "design": {"dopant": "Te", "codopant": "Mo", "share": 75}, "added_cations_1e14_per_cm2": {"Mo": 5.44, "Te": 1.81}, "method": "Learned potentials made this structure. NEP89 quenched the two films, and PET-MAD relaxed them, and then, with every mass set to 25 u, melted the middle of the stack at 5000 K, held it at 3200 K for 4.5 ps, cooled it to 1400 K in 9 ps and then to 100 K, and relaxed it. r²SCAN at 500 eV (PAW, Γ point, dipole correction) then relaxed it for up to 12 steps, towards 0.12 eV/Å. Atoms tagged 0 stayed where the potentials put them, and those tagged 2 moved as one body. The undoped stacks' and crystalline oxides' values were calculated beforehand in the DFT code, with the same PAW files. A threshold shift is the vacuum step of a blank, which is the same stack with a layer of HfO₂, less this stack's.", "check_against_measurements": "This method missed its check: for six elements, differences between mean shifts were 0.32 V off, where 0.25 was allowed and predicting no change gives 0.44. That supports a large change's direction, and not its size. The other quantities are unchecked. No measured shift was compared for Mo. No measured shift was compared for Te.", "limits": "There is no silicon channel, gate metal or fixed charge, and the layer was put at the interface by hand. The potentials have no explicit long-range electrostatics. PET-MAD's energies favour large dipoles more than r²SCAN's do, so it probably exaggerates differences between layers. The slab's free faces can set its gap. The melt's height is fixed by an assumed volume for each oxide, which the added thickness mostly repeats.", "note": "This is one small glass. Its step scatters from glass to glass by 0.6 to 1.2 V, depending on the layer, so only the mean of many is a prediction. A state's shares are as the DFT code divides it among the atoms, and another division would give other shares.", "zero_of_the_shifts": "The blank only adds HfO₂ to HfO₂, which should shift nothing, yet its vacuum step lies 0.26 ± 0.05 V from that of the stack with no layer, for an unknown cause. So the zero of these shifts is unsure by about that much, and those from the blank were mostly more negative than the measured ones.", "threshold_shift_of_all_cells_V": {"mean": -0.479, "standard_error": 0.072, "cells": 123, "mean_from_the_stack_with_no_layer": -0.195}, "r2SCAN": {"vacuum_step_hafnia_less_silica_eV": -0.517, "slab_gap_eV": 1.855, "highest_filled_state_shares": {"Si": 0.0, "O": 0.96, "Hf": 0.04, "Mo": 0.0, "Te": 0.0}, "lowest_empty_state_shares": {"Si": 0.0, "O": 0.39, "Hf": 0.03, "Mo": 0.53, "Te": 0.04}, "threshold_shift_V": -0.445, "largest_force_left_eV_per_angstrom": 0.068, "dopants": {"Mo": {"effective_coordination_number": 4.08, "oxygen_bond_angstrom": 1.794, "share_of_its_oxygens_on_Si": 0.04, "share_of_its_oxygens_on_Hf": 0.73}, "Te": {"effective_coordination_number": 3.0, "oxygen_bond_angstrom": 1.901, "share_of_its_oxygens_on_Si": 0.6, "share_of_its_oxygens_on_Hf": 0.0}}, "Si_O_Si_bridges": 45, "oxygens_on_one_Si": 6, "O_O_bonds": 0}, "structure_from_the_learned_potentials": {"cell_angstrom": [10.5, 10.5, 31.0], "elements": "Si O Si O O Si Si O Si O O O O Si O Si O O O O Si O Si O O Si Si Si O O O O Si O O Si O O O Si O O O Si O Si O O O O O O O Si Si O O O O O O O Si Si Si O Si O O Si O O Hf Hf Hf Hf Hf O O O Hf Hf O Hf Hf O O O O O O Hf O O O O O O Hf Hf O Hf O O O O O O Hf O O O Hf O Hf O Hf Hf O O O O O Hf O Hf O O O O O Hf Hf O Hf Hf O O O O O O O O O Mo Mo O O O O Mo Te O O O O O Mo O O O O O O O Mo O O O O O Te Mo", "tags": "111100101001000000000101111000010101001010100010101100110001111111110011222122222111221121121212111112121112121222121121221212121221122121112122111111111111111111111111111111", "positions_angstrom": [[6.922, 4.682, 9.267], [3.352, 2.109, 12.094], [0.627, 10.466, 13.727], [8.622, 1.431, 17.751], [0.617, 8.298, 5.922], [5.634, 7.336, 8.602], [4.544, 3.015, 11.137], [6.863, 6.361, 9.052], [9.794, 8.707, 11.809], [8.092, 10.269, 7.998], [0.619, 5.64, 6.057], [5.056, 8.11, 9.889], [3.835, 1.949, 5.431], [0.667, 4.243, 6.887], [4.625, 6.351, 7.776], [8.202, 0.136, 6.403], [4.425, 3.103, 7.673], [7.179, 9.641, 5.592], [0.771, 4.534, 8.486], [8.822, 2.155, 8.632], [4.677, 1.736, 8.511], [5.637, 4.034, 9.944], [8.435, 2.931, 7.265], [2.431, 8.604, 9.812], [4.078, 0.848, 18.993], [3.142, 5.687, 11.537], [2.809, 0.675, 11.616], [1.352, 7.004, 6.518], [7.817, 1.752, 6.281], [5.42, 7.312, 5.43], [9.778, 3.491, 6.565], [10.437, 9.109, 10.393], [3.579, 0.453, 6.074], [8.215, 2.795, 12.415], [2.006, 3.444, 6.455], [3.74, 8.506, 10.749], [9.753, 10.49, 5.923], [1.272, 7.04, 8.151], [3.689, 7.234, 11.803], [5.799, 8.831, 5.996], [3.97, 9.961, 11.432], [2.869, 7.014, 5.969], [1.964, 0.025, 12.855], [7.788, 0.97, 9.046], [6.238, 1.427, 8.835], [0.658, 9.84, 6.419], [8.171, 4.524, 10.349], [2.009, 0.063, 5.865], [0.215, 6.184, 10.425], [0.725, 9.852, 8.028], [7.926, 0.787, 10.643], [5.842, 2.253, 11.765], [3.978, 0.544, 7.652], [3.627, 3.347, 6.277], [0.345, 5.987, 12.031], [1.783, 0.532, 10.31], [5.976, 8.555, 7.589], [4.214, 4.76, 5.678], [7.401, 4.099, 7.788], [1.824, 5.546, 12.472], [6.859, 8.072, 13.748], [3.96, 2.081, 9.885], [8.401, 4.335, 11.935], [1.266, 5.86, 9.253], [7.253, 1.563, 11.913], [4.154, 4.492, 11.847], [1.216, 9.69, 9.579], [9.86, 4.785, 12.455], [4.566, 9.791, 5.513], [4.319, 6.324, 6.174], [9.866, 9.982, 12.8], [2.704, 5.626, 9.965], [6.809, 4.375, 24.038], [9.397, 2.622, 25.137], [4.146, 9.624, 25.129], [2.52, 2.703, 21.385], [9.399, 9.621, 25.134], [8.25, 0.875, 25.562], [5.4, 6.122, 23.554], [2.678, 6.124, 23.749], [1.563, 4.375, 24.041], [8.768, 5.335, 18.858], [4.081, 4.028, 20.88], [7.592, 2.67, 21.181], [9.396, 6.12, 25.136], [5.44, 4.377, 25.513], [9.144, 9.12, 21.055], [8.268, 3.478, 19.401], [0.19, 7.877, 25.503], [0.25, 0.298, 19.476], [1.568, 6.539, 19.527], [1.563, 7.875, 24.033], [10.025, 6.632, 17.643], [8.248, 4.375, 25.565], [2.382, 9.551, 20.177], [0.189, 4.37, 25.511], [7.079, 0.255, 12.886], [1.472, 0.987, 21.961], [5.482, 5.812, 21.443], [0.563, 8.192, 16.422], [7.198, 10.123, 18.975], [6.812, 7.87, 24.035], [3.956, 7.819, 18.521], [2.676, 2.627, 23.753], [9.188, 7.477, 15.386], [0.574, 1.631, 17.276], [5.846, 0.254, 16.961], [0.151, 2.617, 23.555], [4.851, 3.966, 19.0], [7.93, 6.12, 23.743], [6.682, 7.404, 21.743], [5.397, 2.633, 23.553], [6.813, 0.874, 24.035], [2.676, 9.625, 23.741], [0.459, 9.861, 21.312], [5.439, 0.876, 25.502], [10.081, 2.288, 19.231], [2.048, 0.448, 18.463], [8.25, 7.867, 25.562], [1.471, 4.38, 21.87], [7.925, 2.626, 23.748], [2.999, 7.878, 25.56], [6.015, 5.424, 19.526], [4.146, 2.626, 25.139], [1.212, 7.945, 21.825], [1.56, 0.874, 24.035], [4.025, 1.202, 21.639], [2.999, 0.873, 25.56], [0.786, 9.51, 14.979], [0.148, 9.626, 23.549], [5.44, 7.875, 25.506], [7.469, 8.552, 20.33], [1.506, 5.335, 17.568], [2.999, 4.378, 25.57], [4.148, 6.125, 25.139], [0.538, 6.099, 21.437], [5.399, 9.62, 23.546], [5.429, 9.412, 20.54], [9.198, 9.25, 17.303], [6.84, 4.38, 21.94], [0.155, 6.12, 23.556], [0.362, 1.52, 14.259], [0.19, 0.87, 25.509], [7.922, 9.622, 23.753], [7.892, 7.344, 18.816], [4.734, 1.54, 16.434], [2.904, 7.82, 19.817], [3.011, 1.144, 16.61], [3.823, 7.041, 21.123], [7.656, 5.557, 16.945], [6.013, 2.301, 19.805], [5.197, 0.66, 20.48], [6.806, 7.187, 12.075], [1.664, 9.197, 17.696], [1.737, 2.374, 19.616], [5.145, 1.513, 14.735], [6.789, 8.357, 16.506], [7.819, 0.042, 15.357], [8.137, 7.251, 16.78], [9.437, 1.979, 21.059], [9.258, 3.227, 15.796], [9.313, 5.884, 20.68], [10.472, 7.457, 12.607], [6.755, 0.912, 21.738], [0.013, 4.231, 18.529], [8.28, 8.172, 11.408], [0.306, 2.585, 15.759], [1.833, 6.747, 16.27], [3.244, 4.709, 18.167], [5.245, 3.084, 17.128], [7.436, 5.492, 12.697], [1.4, 3.97, 15.929], [6.317, 9.945, 14.392], [7.868, 10.436, 17.348]]}, "structure_after_r2SCAN": {"cell_angstrom": [10.5, 10.5, 31.0], "elements": "Si O Si O O Si Si O Si O O O O Si O Si O O O O Si O Si O O Si Si Si O O O O Si O O Si O O O Si O O O Si O Si O O O O O O O Si Si O O O O O O O Si Si Si O Si O O Si O O Hf Hf Hf Hf Hf O O O Hf Hf O Hf Hf O O O O O O Hf O O O O O O Hf Hf O Hf O O O O O O Hf O O O Hf O Hf O Hf Hf O O O O O Hf O Hf O O O O O Hf Hf O Hf Hf O O O O O O O O O Mo Mo O O O O Mo Te O O O O O Mo O O O O O O O Mo O O O O O Te Mo", "tags": "111100101001000000000101111000010101001010100010101100110001111111110011222122222111221121121212111112121112121222121121221212121221122121112122111111111111111111111111111111", "positions_angstrom": [[6.918, 4.683, 9.274], [3.289, 1.983, 12.122], [0.531, 10.26, 13.862], [8.077, 1.083, 18.014], [0.617, 8.298, 5.922], [5.634, 7.336, 8.602], [4.456, 2.897, 11.185], [6.863, 6.361, 9.052], [9.731, 8.669, 11.804], [8.092, 10.269, 7.998], [0.619, 5.64, 6.057], [5.024, 8.117, 9.877], [3.835, 1.949, 5.431], [0.667, 4.243, 6.887], [4.625, 6.351, 7.776], [8.202, 0.136, 6.403], [4.425, 3.103, 7.673], [7.179, 9.641, 5.592], [0.771, 4.534, 8.486], [8.822, 2.155, 8.632], [4.677, 1.736, 8.511], [5.659, 4.022, 9.971], [8.435, 2.931, 7.265], [2.384, 8.559, 9.839], [3.498, 0.622, 19.379], [3.118, 5.617, 11.519], [2.706, 0.544, 11.734], [1.352, 7.004, 6.518], [7.817, 1.752, 6.281], [5.42, 7.312, 5.43], [9.778, 3.491, 6.565], [10.367, 9.069, 10.38], [3.579, 0.453, 6.074], [8.152, 2.828, 12.398], [2.006, 3.444, 6.455], [3.703, 8.44, 10.759], [9.753, 10.49, 5.923], [1.272, 7.04, 8.151], [3.695, 7.147, 11.78], [5.799, 8.831, 5.996], [3.889, 9.858, 11.53], [2.869, 7.014, 5.969], [1.882, -0.075, 13.003], [7.788, 0.97, 9.046], [6.238, 1.427, 8.835], [0.658, 9.84, 6.419], [8.182, 4.562, 10.346], [2.009, 0.063, 5.865], [0.213, 6.18, 10.417], [0.725, 9.852, 8.028], [7.89, 0.775, 10.658], [5.771, 2.155, 11.783], [3.978, 0.544, 7.652], [3.627, 3.347, 6.277], [0.322, 5.964, 12.018], [1.712, 0.45, 10.409], [5.976, 8.555, 7.589], [4.214, 4.76, 5.678], [7.401, 4.099, 7.788], [1.803, 5.533, 12.459], [6.755, 8.115, 13.748], [3.925, 2.058, 9.874], [8.373, 4.361, 11.931], [1.26, 5.856, 9.246], [7.232, 1.571, 11.928], [4.072, 4.378, 11.841], [1.167, 9.645, 9.595], [9.847, 4.762, 12.442], [4.566, 9.791, 5.513], [4.319, 6.324, 6.174], [9.809, 9.916, 12.827], [2.693, 5.589, 9.949], [6.141, 4.03, 24.393], [8.728, 2.277, 25.492], [3.478, 9.28, 25.484], [1.884, 2.355, 21.754], [8.73, 9.277, 25.489], [7.581, 0.531, 25.917], [4.732, 5.778, 23.909], [2.01, 5.779, 24.104], [0.894, 4.03, 24.396], [8.193, 4.983, 19.172], [3.454, 3.655, 21.231], [7.017, 2.324, 21.556], [8.727, 5.776, 25.491], [4.772, 4.033, 25.868], [8.519, 8.771, 21.37], [7.683, 3.158, 19.771], [-0.478, 7.532, 25.858], [-0.309, -0.049, 19.75], [0.98, 6.175, 19.913], [0.894, 7.53, 24.388], [9.549, 6.386, 17.975], [7.58, 4.03, 25.92], [1.757, 9.202, 20.47], [-0.479, 4.026, 25.866], [7.137, 0.389, 13.064], [0.83, 0.639, 22.302], [4.872, 5.457, 21.795], [0.177, 7.978, 16.542], [6.788, 9.676, 19.205], [6.143, 7.525, 24.39], [3.331, 7.412, 18.93], [2.007, 2.282, 24.108], [8.838, 7.152, 15.623], [0.084, 1.319, 17.576], [5.373, -0.03, 17.253], [-0.517, 2.272, 23.91], [4.226, 3.591, 19.356], [7.262, 5.776, 24.098], [6.062, 7.041, 22.053], [4.728, 2.288, 23.908], [6.144, 0.53, 24.39], [2.007, 9.281, 24.096], [-0.173, 9.544, 21.614], [4.77, 0.532, 25.857], [9.478, 1.926, 19.515], [1.524, 0.163, 18.781], [7.581, 7.523, 25.917], [0.838, 4.032, 22.226], [7.257, 2.282, 24.103], [2.331, 7.534, 25.915], [5.341, 5.085, 19.858], [3.478, 2.282, 25.494], [0.592, 7.619, 22.158], [0.892, 0.53, 24.39], [3.38, 0.813, 22.036], [2.331, 0.528, 25.916], [0.61, 9.16, 15.009], [-0.52, 9.281, 23.904], [4.772, 7.53, 25.861], [6.878, 8.16, 20.626], [0.932, 5.064, 17.912], [2.33, 4.033, 25.925], [3.479, 5.78, 25.494], [-0.079, 5.759, 21.813], [4.73, 9.276, 23.901], [4.88, 9.112, 20.802], [8.848, 8.978, 17.494], [6.226, 4.034, 22.292], [-0.513, 5.775, 23.911], [0.249, 1.239, 14.542], [-0.479, 0.525, 25.864], [7.254, 9.277, 24.108], [7.381, 6.968, 19.131], [4.314, 1.264, 16.688], [2.3, 7.458, 20.246], [2.592, 0.895, 16.889], [3.215, 6.722, 21.572], [7.25, 5.254, 17.182], [5.448, 1.96, 20.201], [4.591, 0.355, 20.882], [6.756, 7.18, 12.121], [1.195, 9.013, 17.842], [1.102, 2.064, 19.974], [4.808, 1.307, 14.986], [6.517, 8.111, 16.858], [7.381, -0.175, 15.58], [7.819, 6.922, 17.057], [8.811, 1.523, 21.33], [8.812, 2.756, 15.918], [8.736, 5.514, 21.003], [10.422, 7.423, 12.594], [6.122, 0.589, 22.12], [-0.605, 3.889, 18.746], [8.212, 8.152, 11.424], [-0.093, 2.256, 16.039], [1.341, 6.448, 16.593], [2.628, 4.333, 18.515], [4.776, 2.77, 17.485], [7.434, 5.509, 12.728], [0.87, 3.72, 16.246], [6.072, 10.006, 14.318], [7.403, 10.032, 17.591]]}, "run_times": ["melt and quench of 2 cells with the learned potential PET-MAD, 64 runs (174 atoms): 2,649 to 7,517 s each on 4 vCPUs (AMD EPYC, Intel Xeon).", "r²SCAN relaxation, 128 runs (174 atoms): 119 to 996 s each on 16 vCPUs (AMD EPYC, Intel Xeon).", "HSE06 single point, 4 runs (174 atoms): 611 to 1,104 s each on 16 vCPUs (AMD EPYC, Intel Xeon)."]}